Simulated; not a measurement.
{"formula": "BaCrO4", "space_group": "Pnma", "property": "a first look at the mean thermal expansion and, from orthorhombic up, each axis's", "method": {"name": "quasi-harmonic phonons in a learned potential, starting from the crystal as relaxed in r²SCAN", "program": "the learned potential PET-MAD", "settings": {"potential": "PET-MAD"}, "run_in": "PET-MAD", "in_general": "The potential, not DFT, relaxes the crystal, whose phonons are calculated with it pulled and pushed. Grüneisen's relation gives the expansion, at the volume of 0 K. A potential's phonons can change erratically with strain. Which axis expands most is often wrong. The potential gives the forces and stresses. Our own scripts relax the crystal and take its compliance and force constants by finite differences, phonopy interpolates those, and the scripts sum over the modes."}, "caution": "Some of these results are doubtful; see the notes after them.", "values": {"mean_linear_thermal_expansion_at_300_K_by_a_learned_potential_in_10⁻⁶/K": null, "mean_linear_thermal_expansion_from_300_to_1000_K_by_a_learned_potential_in_10⁻⁶/K": null, "mean_Grüneisen_parameter_at_300_K_by_a_learned_potential": null, "thermal_pressure_coefficient_at_300_K_by_a_learned_potential_in_MPa/K": null, "Reuss_bulk_modulus_at_300_K_by_a_learned_potential_in_GPa": null, "heat_capacity_at_constant_pressure_at_300_K_by_a_learned_potential_in_J/(K·mol_of_atoms)": null, "thermal_expansion_along_a_at_300_K_by_a_learned_potential_in_10⁻⁶/K": null, "thermal_expansion_along_b_at_300_K_by_a_learned_potential_in_10⁻⁶/K": null, "thermal_expansion_along_c_at_300_K_by_a_learned_potential_in_10⁻⁶/K": null}, "structure": {"cell": {"a": 9.102, "b": 5.534, "c": 7.337}, "sites": [["Ba", "4c", 0.1836, 0.25, 0.1556], ["Cr", "4c", 0.058, 0.25, 0.6939], ["O", "4c", 0.1822, 0.25, 0.5334], ["O", "4c", 0.3907, 0.25, 0.8856], ["O", "8d", 0.0816, 0.0091, 0.8222]], "relaxed_in": "r²SCAN", "starting_structure": "a calculated one from the Materials Project"}, "notes_on_the_results": {"notes": ["Thermal expansion, quasi-harmonic to first order, in the learned potential PET-MAD, which learned r²SCAN. The potential itself relaxed the crystal, to 15.36 Å³ per atom, and every value here is for that structure, which DFT didn't relax. The expansion isn't settled, since some modes change so steeply with strain that the approximation fails by 300 K, as it does near a soft mode or in a very anharmonic crystal. Taken at face value it gives a mean linear coefficient of 25.4 × 10⁻⁶/K. The numbers that follow may be far off, and aren't counted as results. The phonons are on a dense mesh, with the crystal pulled and pushed a little. The axes are those of its cell in Pnma, with a = 9.10, b = 5.53 and c = 7.32 Å. The values along them are very unsure: the length of our pulls alone can part two equivalent directions by 10 × 10⁻⁶/K, as it did when hcp Zr was treated as orthorhombic. It leaves out electrons, spins, defects, melting and other changes of phase, and any anharmonicity beyond the modes' shift with strain.", "At 300 K the mean linear coefficient is 25.4 × 10⁻⁶/K: 11.3 along a, 51.4 along b and 13.6 along c. The mean coefficient is 20.4 at 100 K and 24.2 at 200 K. By 400 K its length along an axis has changed by over 1.7%, beyond which this first-order theory isn't trusted. At face value, and if the crystal stays solid, it gives an average of 26.6 from 300 to 1000 K, which isn't counted as a result. The modes and the stiffness are kept as at 0 K, so a real crystal's coefficient usually rises further when hot.", "At 300 K the coefficient is the mean Grüneisen parameter, 1.94, times the heat capacity, 2.02 J/(K cm³), over three times the bulk modulus, 51.3 GPa by Reuss's bound, all at the volume that zero-point motion gives at 0 K. The first two multiply to the thermal pressure coefficient, by which the pressure rises at fixed volume: 3.91 MPa/K.", "The lowest third of the modes, at 83 cm⁻¹ on average and with 44% of their kinetic energy on Ba, have a Grüneisen parameter of 2.93, and add 16.7 × 10⁻⁶/K to the mean coefficient. For the middle third (262 cm⁻¹, 83% on O) those are 1.56 and 7.8, and for the highest (743 cm⁻¹, 77% on O) 0.36 and 0.8.", "If the cell were held, the thermal pressure would grow by 3.76 along a, 4.49 along b and 3.06 along c, in MPa/K. The compliances that turn that into strain, at the volume of 0 K, are S₁₁ = 17.6, S₂₂ = 19.7, S₃₃ = 11.2, S₁₂ = −9.17, S₁₃ = −4.46 and S₂₃ = −0.89 per TPa.", "Zero-point motion changes the static crystal's volume by +0.85%, and warming to 300 K by a further +1.82%. That takes the bulk modulus from the static crystal's 53.7 GPa to 45.9. The heat capacity at 300 K is 18.8 J/(K·mol of atoms) at constant volume, and 19.6 at constant pressure."]}, "run_times": {"this_calculation": ["The learned potential PET-MAD, relaxation (24 atoms): 13 s on 4 vCPUs (AMD EPYC).", "The learned potential PET-MAD, relaxation, and quasi-harmonic phonons in supercells (24-atom unit cell): 9.9 min on 4 vCPUs (AMD EPYC).", "Together these used 40 vCPU-minutes."]}}